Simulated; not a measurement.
{"formula": "SrCaMgSbAs", "space_group": "Cmc2_1", "property": "point defect", "of": {"defect": "Sb vacancy"}, "method": {"name": "DD-RSH-CAM supercell at one k-point, with the atoms held where r²SCAN+rVV10 left them after a search in PBEsol, and corrected for its size", "program": "Our DFT code for the hybrid's energies, with VASP 6.6.1 for the search and the defect's orbitals, our DFT code for the band gap and the permittivities, and pydefect 0.10.1 for the correction", "known_error": "Seven anion vacancies' levels were 0.2 eV from measured ones on average. Those checks against measurement, and any on this hybrid's levels in the notes, took its energies from VASP, and weren't repeated with our DFT code's, which are used here."}, "notes": ["Charges from +3 to −1 were calculated, in a supercell of 50 atoms whose images lie 11.7 Å apart. There, at one mean-value k-point, away from Γ, VASP relaxed eleven defect structures with PBEsol, and then, with r²SCAN+rVV10, the best at each charge that the defect held. A relaxation stops, often at its first step in the second functional, once it is predicted to gain under 4 meV more in the first or 8 meV in the second, and that gain is counted. One that runs out of steps may have up to 50 meV left. The size correction (after Kumagai and Oba) uses a static permittivity of 13.5 to 15.1 by axis.", "The remaining notes are on the crystal's structure and ground state.", "The gap in r²SCAN+rVV10 is typically 20 to 30% too narrow, by our tests.", "With spin–orbit coupling a gap in r²SCAN+rVV10 is usually too narrow, so it needn't be nearer the real one than the gap without."], "caution": "Some of these results are doubtful; see the notes after them.", "structure": {"cell": {"a": 4.494, "b": 17.094, "c": 7.605}, "sites": [["Sr", "4a", 0, 0.2106, 0], ["Ca", "4a", 0, 0.0344, 0.3557], ["Mg", "4a", 0, 0.4036, 0.1879], ["Sb", "4a", 0, 0.4348, 0.5639], ["As", "4a", 0, 0.1676, 0.5975]], "relaxed_in": "r²SCAN+rVV10", "starting_structure": "a calculated one from the Open Quantum Materials Database"}, "values": {"host_band_gap_eV": 1.7, "stable_charges": [3, 2, 1, 0], "transition_levels": [{"charges": "+3/+2", "above_valence_band_eV": 0.01, "below_conduction_band_eV": 1.69}, {"charges": "+2/+1", "above_valence_band_eV": 0.51, "below_conduction_band_eV": 1.19}, {"charges": "+1/0", "above_valence_band_eV": 1.58, "below_conduction_band_eV": 0.12}]}, "ground_state": {"method": "r²SCAN+rVV10", "program": "our DFT code", "energy_above_hull_meV_per_atom": 0, "magnetic_order": "none"}, "notes_on_the_results": {"notes": ["VASP then ran DD-RSH-CAM on five of the defect's structures and on the perfect cell, with the atoms held. Those are the states that were stable in r²SCAN or might become so, and the hybrid hasn't tested any other charge. The valence-band top is the perfect cell's highest level, moved by r²SCAN's step from its k-point to the true top, and the gap of 1.7 eV is DD-RSH-CAM's by our DFT code. These values leave out spin–orbit coupling, which narrows the ground state's gap by 0.14 eV. DD-RSH-CAM's share of exact exchange falls from 100% at short range to 12% at long range, which is the inverse of the crystal's electronic permittivity, and is half way between at 0.4 Å. Our DFT code then ran each of VASP's DD-RSH-CAM supercells again, with its own PAW files, starting from VASP's spins, and sought no other spin. The hybrid's energies and forces, the potentials for its size corrections and the perfect cell's levels are all our DFT code's. VASP's runs give only the shapes and heights of the defect's orbitals, which decide whether a state counts, and the atoms' shares of the spin.", "As the Fermi level rises through the gap, the defect's charge goes from +3 to +2, then +1, then 0. (+3/+2) lies 0.01 eV above the valence-band top and 1.69 eV below the conduction-band bottom. (+2/+1) lies 0.51 eV above the valence-band top and 1.19 eV below the conduction-band bottom. (+1/0) lies 1.58 eV above the valence-band top and 0.12 eV below the conduction-band bottom. No negative state was found to be stable in the gap (though the crossing (0/−1) lies only 0.19 eV inside the conduction band).", "Counting from the valence-band top, the study from r²SCAN+rVV10's energies, in HSE06's gap of 1.6 eV, has (+2/+1) at 0.45 eV; (+1/0) at 1.42 eV. That puts (+2/+1) 1.11 eV and (+1/0) 0.14 eV below HSE06's conduction-band bottom.", "At a charge of +3, its 2 nearest Mg (at first 2.91 Å away) move about 0.35 Å outwards, its 4 nearest Ca (at first 3.20 to 3.23 Å away) move about 0.2 Å outwards, and its 2 nearest Sr (at first 3.39 Å away) move about 0.25 Å outwards. At a charge of +2, with one unpaired electron, its 2 nearest Mg (at first 2.91 Å away) move about 0.15 Å outwards, its 4 nearest Ca (at first 3.20 to 3.23 Å away) move about 0.1 Å outwards, and its 2 nearest Sr (at first 3.39 Å away) move about 0.15 Å outwards. At a charge of +1, its 2 nearest Mg (at first 2.91 Å away) move about 0.1 Å inwards, its 4 nearest Ca (at first 3.20 to 3.23 Å away) move about 0.05 Å outwards, and its 2 nearest Sr (at first 3.39 Å away) move about 0.05 Å outwards. At a charge of 0, with one unpaired electron and 45% of the atoms' spin on two Mg and two As, its 2 nearest Mg (at first 2.91 Å away) move about 0.1 Å inwards, its 4 nearest Ca (at first 3.20 to 3.23 Å away) move about 0.05 Å inwards, and its 2 nearest Sr (at first 3.39 Å away) move by under 0.05 Å on average.", "That near the valence-band top, and at so high a charge, (+3/+2) may not lie in the gap at all, given the error of the correction for the cell's size."]}, "run_times": {"this_property": ["Our DFT code, r²SCAN DFPT permittivity and Born charges with their ground state (10 atoms, 80 k-points, further k-points of its own for the field's response): 65 s on 16 vCPUs (AMD EPYC).", "Our DFT code, RPA@r²SCAN dielectric matrix at one q-point with its ground state (10 atoms, 3 k-points, 1,218 empty bands, 150 eV screening cutoff): 81 s on 16 vCPUs (AMD EPYC).", "Our DFT code, DD-RSH-CAM single point (10 atoms, 48 k-points): 73 s on 16 vCPUs (Intel Xeon).", "Our DFT code, DD-RSH-CAM's screened stand-in single point with band energies (10 atoms, 48 k-points, bands at 1 k-point): 99 s on 16 vCPUs (Intel Xeon).", "Our DFT code, r²SCAN single point, 2 runs (10 atoms): 16 s (45 k-points) and 40 s (160 k-points) on 4 vCPUs (Intel Xeon).", "Our DFT code, r²SCAN single point with band energies, 2 runs (10 atoms, 45 k-points): 20 s (bands at 8 k-points) and 54 s (bands at 62 k-points) on 4 vCPUs (Intel Xeon).", "Our DFT code, HSE06 single point with band energies (10 atoms, 48 k-points, bands at 1 k-point): 2.4 min on 16 vCPUs (Intel Xeon).", "Our DFT code, r²SCAN single point with band energies (10 atoms, 80 k-points, bands at 4 k-points): 21 s on 4 vCPUs (Intel Xeon).", "Our DFT code, r²SCAN DFPT Γ-point phonons, permittivity and Born charges with their ground state (10 atoms, 80 k-points, further k-points of its own for the field's response): 56 s on 16 vCPUs (AMD EPYC).", "pydefect, finite-size charge corrections, 20 runs: 2 to 3 s each on 4 vCPUs, summing to 47 s.", "Our DFT code, DD-RSH-CAM single point of a supercell, 6 runs (1 k-point): from 2.1 min (49 atoms) to 10 min (49 atoms, spin-polarised) on 4 vCPUs (Intel Xeon), summing to 29 min.", "Its runs, timed or not, include those on the perfect crystal, and the semilocal search for the defect's structures."]}}